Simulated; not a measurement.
{"formula": "C5H6N2O4", "space_group": "C2/c", "property": "refractive index and optical absorption", "method": {"name": "r²SCAN+rVV10 by independent particles, moved to HSE06's gap, without excitons, local fields, phonons or spin–orbit coupling", "program": "dft", "known_error": "In our tests on three crystals of molecules or rare-gas atoms the refractive index was 6 to 9% too high, partly because their relaxed cells are denser than the measured ones."}, "notes": ["Local fields, which are strong in a molecule or a molecular ion, would lower the index most along its bonds, and can halve the birefringence, though they hardly changed a carbonate's.", "The onsets rest on HSE06's gap, which is too narrow in such crystals, and leave out excitons, which lower a real edge and so take back much of that error, or reverse it. In our two tests, that gap lay 0.3 and 0.4 eV above the measured edge of absorption.", "Coordinates of k are in the reciprocal axes of the conventional cell.", "The remaining notes are on the crystal's structure and ground state.", "In a crystal of molecules, the gap in r²SCAN+rVV10 was typically 35 to 45% narrower than by G₀W₀ in our tests."], "values": {"refractive_index_at_long_wavelengths": 1.71, "electronic_permittivity": 2.92, "refractive_index_at_589_nm": 1.74, "refractive_index_at_589_nm_by_polarisation": {"along b": 1.66, "at 49° from c": 1.71, "at 33° from a": 1.84}, "birefringence_at_long_wavelengths": 0.167, "birefringence_at_589_nm": 0.183, "abbe_number": 31, "onset_of_direct_absorption_at_1_per_μm_eV": 4.87, "onset_above_band_gap_eV": 0.02, "onset_of_direct_absorption_at_10_per_μm_eV": 5.03, "direct_absorption_at_589_nm_per_μm": 0, "efficiency_of_an_ideal_solar_cell_0.5_μm_thick_by_direct_absorption_percent": 0.0}, "structure": {"cell": {"a": 11.194, "b": 5.846, "c": 9.789, "beta": 105.45}, "sites": [["C", "4e", 0, 0.1409, 0.25], ["C", "8f", 0.0252, 0.0754, 0.8302], ["C", "8f", 0.0653, 0.3551, 0.2398], ["H", "8f", 0.0371, 0.1221, 0.6067], ["H", "8f", 0.1224, 0.115, 0.8744], ["H", "8f", 0.0806, 0.4119, 0.1408], ["O", "8f", 0.1485, 0.4056, 0.4811], ["O", "8f", 0.2523, 0.4722, 0.8378], ["N", "8f", 0.1626, 0.4348, 0.3624]], "relaxed_in": "r²SCAN+rVV10", "starting_structure": "a measured one from the Crystallography Open Database"}, "ground_state": {"method": "r²SCAN+rVV10", "program": "dft", "energy_above_hull_meV_per_atom": 679, "magnetic_order": "none"}, "notes_on_the_results": {"notes": ["Every transition is moved up by 1.23 eV, which makes the least direct gap 4.86 eV, as in HSE06. That is also its band gap, to within 0.02 eV.", "The transition across r²SCAN+rVV10's least direct gap, at a point near k = (0.08, 0, −0.11), is weak: its Kane energy 2|p|²/m is 0.15 eV, as a mean over polarisations. The first transition at that point whose mean Kane energy is 1 eV or more lies 0.97 eV higher.", "Some polarisation reaches 1 per μm at 4.86 eV, and at 4.99 eV all of them do, a spread of 0.13 eV. The first polarisation lies at 45° from c and the last at 33° from c, 78° apart.", "Up to 12 eV, the mean ε₂, smoothed by 0.1 eV, has 5 peaks, of which the lowest in energy and the most prominent are 1.6 at 5.2 eV, 4.0 at 6.2 eV, 1.2 at 7.6 eV and 2.0 at 9.5 eV.", "The remaining notes are on the crystal's structure and ground state.", "Its volume ends 9% smaller than in the measured structure from which it began. The calculation leaves out thermal and zero-point expansion.", "Another structure of this formula, a measured one (COD 2014996) in space group Pnma, made of separate C₅H₆O₄N₂ molecules whose atoms are bonded differently, lies 516 meV per atom below the crystal."]}, "run_times": {"this_property": ["HSE06 single point with band energies (34 atoms, 24 k-points, bands at 5 k-points): 24 s on 16 vCPUs (Intel Xeon).", "r²SCAN+rVV10 single point with independent-particle optics (34 atoms, 64 k-points, 139 bands, k·p interpolation between the k-points): 32 s on 16 vCPUs (Intel Xeon).", "r²SCAN+rVV10 single point with independent-particle optics (34 atoms, 64 k-points, 1 k-point for the optics, 51 empty bands): 16 s on 16 vCPUs (Intel Xeon).", "Together these used 19 vCPU-minutes."]}}